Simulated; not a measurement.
{"formula": "RbKMn2Br6", "space_group": "C2/c", "property": "orbital make-up of the electronic states", "method": {"name": "r²SCAN+U+rVV10 (U = 1.7 eV on Mn), with Löwdin's projections of the states", "program": "our DFT code", "known_error": "In our tests on eleven compounds of Cr to Ni, VASP's U, which acts on other orbitals than our DFT code's, gave the d states 1 to 9 points more of the valence edge, in one made the lowest empty state another band's, and moved the d states' centre up by up to 0.4 eV and the anion's p down by up to 0.6 in the five where those were compared, while another choice of orbitals often changes a share by 10 to 60% of itself."}, "notes": ["Our DFT code projects the states on free atoms' orbitals, made orthogonal by Löwdin's method, and our own script averages over energy, so counts and shares are approximate.", "A shell's centre is the mean energy of the middle 80% of its filled states, over all its element's atoms, and its marks are the means around their 10% and 90% points. Its count includes its share of the bonds, so a formally empty shell has one too.", "Energies are from the valence-band top, and states are counted down to −12 eV, or −17 for Rb 4p, K 3p and Br 4p. A shell may have gaps between its marks, so its centre is a mean and needn't be a level. Weight in a distant band can pull a mark far out, and the centre too.", "The U lowers the filled states of the shell that it acts on and raises the empty ones, so these figures depend on its size.", "The shares of the highest filled and the lowest empty state are means over any states that are degenerate with them. Those within 0.3 eV can differ, since a flatter band nearby can outweigh that state.", "These states are calculated without spin–orbit coupling, which would split Br 4p and Rb 4p.", "The remaining notes are on the crystal's structure and ground state.", "In our tests on five chlorides and bromides, the gap in r²SCAN with a U was up to 1.5 eV too narrow.", "r²SCAN+U+rVV10 can choose the wrong magnetic order, or give one to a crystal that really has none."], "caution": "Some of these results are doubtful; see the notes after them.", "values": {"filled_shells": {"Rb 4p": {"electrons_per_atom": 6.0, "centre_eV": -9.22, "lower_mark_eV": -9.3, "upper_mark_eV": -9.2}, "K 3p": {"electrons_per_atom": 6.0, "centre_eV": -11.56, "lower_mark_eV": -11.7, "upper_mark_eV": -11.5}, "Mn 3d": {"electrons_per_atom": 5.2, "centre_eV": -2.79, "lower_mark_eV": -3.6, "upper_mark_eV": -0.6}, "Br 4p": {"electrons_per_atom": 5.7, "centre_eV": -1.31, "lower_mark_eV": -3.0, "upper_mark_eV": -0.2}}, "shares_within_0.3_eV_of_the_valence_band_top_percent": {"Br 4p": 85, "Mn 3d": 13, "the rest": 2}, "shares_within_0.3_eV_of_the_conduction_band_bottom_percent": {"Mn 3d": 32, "Br 4p": 6, "the rest": 63}, "shares_of_the_highest_filled_state_percent": {"Br 4p": 82, "Mn 3d": 17, "the rest": 2}, "shares_of_the_lowest_empty_state_percent": {"Mn 3d": 6, "Br 4p": 5, "the rest": 89}}, "structure": {"cell": {"a": 14.902, "b": 12.434, "c": 7.825, "beta": 105.46}, "sites": [["Rb", "4e", 0, 0.1781, 0.25], ["K", "4e", 0, 0.6025, 0.25], ["Mn", "8f", 0.2146, 0.0925, 0.741], ["Br", "8f", 0.1142, 0.4036, 0.1532], ["Br", "8f", 0.136, 0.0419, -0.0091], ["Br", "8f", 0.1556, 0.2713, 0.6307]], "relaxed_in": "r²SCAN+U+rVV10 (U = 1.7 eV on Mn)", "starting_structure": "a calculated one from the Alexandria database"}, "ground_state": {"method": "r²SCAN+U+rVV10", "program": "our DFT code", "energy_above_hull_meV_per_atom": 75, "magnetic_order": "antiferromagnetic"}, "notes_on_the_results": {"notes": ["The highest energy at which Rb 4p holds most of the states is −9.13 eV, and the next band begins 5.40 eV above that. The highest energy at which K 3p holds most of the states is −11.48 eV, and the next band begins 2.20 eV above that.", "The rest of the states lies in shells that aren't named, such as most elements' outer s, or in no orbital, as between the atoms. At the conduction-band bottom it is so large that the named shells are a poor description. Most metals' empty p shells aren't projected on, so their neighbours' counts and shares take in part of that weight."]}, "run_times": {"this_property": ["Our DFT code, r²SCAN+U+rVV10 single point with density of states (20 atoms, 36 k-points, 288-point k-mesh for the density of states, spin-polarised): 6.0 min on 16 vCPUs (Intel Xeon)."]}}